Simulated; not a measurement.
{"fragment": "BF3", "formula": "BF3", "face": "Ir(100)", "about": "Part of a network of reactions for the thermal atomic layer deposition of Ir on itself. The slab was cut from the crystal at rev-vdW-DF2's lattice (a = 3.859 Å), and is 7.7 Å thick, with its lowest 60% of atoms held. In rev-vdW-DF2 its surface energy is 22% above that of the lowest face that was tried, (111). In rev-vdW-DF2's tests of this slab with Cl, CO and an adatom, a finer k-mesh than the energies' moved an energy of adsorption by up to 0.009 eV (0.5%), a wider cell (where the site was the same) by 0.02 eV (0.9%), and more held layers by 0.06 eV (3.3%), where the percentages are of those energies' mean size. This face is as it was cut. A real clean Ir(100) takes on a denser, nearly hexagonal top layer, which many adsorbates undo, and which wasn't calculated.", "method": "Plane-wave PAW DFT. rev-vdW-DF2 made the structures and vibrations, from starts that learned potentials proposed, and r²SCAN+rVV10, optB88-vdW and RPBE are single points on those structures. optB88-vdW is close kin to rev-vdW-DF2, so their agreement shows little, and RPBE has no dispersion, so it binds large fragments too weakly. A star marks what is adsorbed. Each fragment is alone in its cell on a clean face, where a film that grows is crowded and rough. Energies are electronic, with no zero-point energy unless they say so. The slab is Ir80, with its lowest 48 atoms held, in a cell of 1.19 nm² by 25 Å, with a dipole correction. Its k-mesh is 2×2 shifted for structures and 3×3 shifted for energies, which are extrapolated from a Gaussian smearing of 0.2 eV. Each energy had a search for lower electronic states. rev-vdW-DF2's also tested for a magnet, and the other methods have spin only where it found one. Free molecules and solids were relaxed in rev-vdW-DF2 too, in cells and meshes of their own, and each method has one cutoff for them and the slab. Atoms count as bonded within 1.22 times the sum of their covalent radii plus 0.1 Å, and hollows of different stacking aren't told apart. Wavenumbers are with the slab held still, so by the reduced mass the stretch of a bond to one of its atoms is too low, by up to about half where that atom is much the lighter.", "search": "The learned potential PET-MAD relaxed 112 starts, which were made by docking it at random sites. It then tried 64 changes to the lowest. Another learned potential relaxed 144 more starts. DFT relaxed 5 of the proposed structures.", "known_errors": ["Against 9 binding energies of H, O and small molecules on Ru, Rh and Ir, derived from measurements, the mean absolute error was 0.33 eV (29% of the mean size) in rev-vdW-DF2, 0.49 (43%) in r²SCAN+rVV10, 0.33 (29%) in optB88-vdW and 0.29 (25%) in RPBE. In rev-vdW-DF2, all of them were too strong. RPBE's error is mostly that of NH₃ and two alkanes, which it binds too weakly or not at all. In rev-vdW-DF2, 7 differences between them of over 0.2 eV (0.61 on average) were 25% off, and 100% had the right sign. So rev-vdW-DF2 missed our pass mark (0.2 eV and 25%, with differences under 50% off and 85% right in sign). Trends between faces are barely tested. No measured case had a halogen, a precursor or a large ligand, or was on Mo or a compound.", "A random 75 early fragments were searched again, about three times as hard and from another seed. In rev-vdW-DF2 that found a state over 0.1 eV lower (3% of a mean formation energy) in 6 of them, by at most 0.8 eV. The larger ones among them had had about 50 to 65 starts on PET-MAD, where later ones have 112."], "first_starts_that_became_something_else_on_PET-MAD": {"BF* + 2 F*": 1}, "adsorption_energy_eV": {"reaction": "BF3(g) → BF3*", "rev-vdW-DF2": -0.2, "r²SCAN+rVV10": -0.31, "optB88-vdW": -0.26, "RPBE": 0.09, "range": "0.40 eV, 186% of their mean size (0.11 eV without RPBE)", "signs": "differ, but only by RPBE's"}, "formation_energy_eV": {"reaction": "3 HF(g) + BH3(g) → BF3* + 3 H2(g)", "rev-vdW-DF2": -4.35, "r²SCAN+rVV10": -4.6, "optB88-vdW": -4.49, "RPBE": -3.71, "range": "0.89 eV, 21% of their mean size (0.25 eV without RPBE)", "signs": "agree"}, "desorption": {"about": "Whole, by detailed balance with an ideal gas, assuming that every collision sticks with no barrier, on 15 sites a nm². It may react sooner. The adsorbate's atoms vibrate harmonically on a rigid slab, with imaginary modes and those under 50 cm⁻¹ raised to that, which understates the entropy of what is loosely bound.", "°C": [200, 300, 400], "rev-vdW-DF2_zero_point_change_on_adsorbing_eV": 0.01, "free_energy_of_adsorption_at_10_Pa_eV": {"rev-vdW-DF2": [0.83, 1.03, 1.23], "r²SCAN+rVV10": [0.72, 0.92, 1.12], "optB88-vdW": [0.77, 0.97, 1.16]}, "log10_rate_constant_per_s": {"rev-vdW-DF2": [12.9, 13.0, 13.1], "r²SCAN+rVV10": [11.7, 12.1, 12.3], "optB88-vdW": [12.2, 12.4, 12.6], "range": [1.2, 0.9, 0.8]}, "unbound_at_this_structure_or_too_weakly_bound_for_a_rate_in": ["RPBE"]}, "in_rev-vdW-DF2": {"bonded": "no bond to the slab", "bonds_to_the_slab_Å": "none, and the nearest contact is 3.43 Å", "own_bonds_Å": {"F1–B2": 1.32, "B2–F3": 1.32, "B2–F4": 1.32}, "bader_charge_e": -0.05, "bader_charges_e": {"F1": -0.83, "B2": 2.44, "F3": -0.83, "F4": -0.83}, "work_function_eV": {"clean": 5.81, "with_it": 5.78}, "largest_move_of_a_slab_atom_Å": 0.0, "wavenumbers_cm-1": "9 14 15 45 49 51 454 455 625 850 1390 1391", "structure_Å": "F1 0.00 0.00 3.42; B2 1.10 -0.74 3.40; F3 1.00 -2.06 3.40; F4 2.29 -0.16 3.42"}, "run_times": ["a search for a fragment's poses with the learned potential PET-MAD (84 atoms): 298 s on 16 vCPUs (Intel Xeon).", "relaxations with a learned potential, and not DFT (84 atoms): 16 s on one shared H100.", "rev-vdW-DF2 relaxation of a slab, 6 runs (80 to 84 atoms): 58 to 416 s each on 16 vCPUs (AMD EPYC, Intel Xeon).", "rev-vdW-DF2 single point on a slab, with a search for lower electronic states, 3 runs (80 to 84 atoms): 29 to 641 s each on 16 vCPUs (AMD EPYC).", "r²SCAN+rVV10 single point on a slab, with a search for lower electronic states, 2 runs (80 to 84 atoms): 193 to 787 s each on 16 vCPUs (AMD EPYC, Intel Xeon).", "optB88-vdW single point on a slab, with a search for lower electronic states, 2 runs (80 to 84 atoms): 49 to 74 s each on 16 vCPUs (AMD EPYC).", "RPBE single point on a slab, with a search for lower electronic states, 2 runs (80 to 84 atoms): 56 to 110 s each on 16 vCPUs (AMD EPYC, Intel Xeon).", "rev-vdW-DF2 force constants of an adsorbate by finite differences in the DFT code (84 atoms): 693 s on 16 vCPUs (Intel Xeon)."]}